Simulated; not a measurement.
{"formula": "InP", "space_group": "P6_3mc", "property": "point defect", "of": {"defect": "In on P's site"}, "method": {"name": "r²SCAN+rVV10 supercell at one k-point, searched from several starting structures in PBEsol, corrected for its size, and set against HSE06's band edges", "program": "VASP 6.6.1, with our DFT code for the band edges and the permittivity, and pydefect 0.10.1 for the correction", "known_error": "This sort of defect wasn't checked systematically, but donors' levels deeper than 0.1 eV were 0.4 eV from measured ones on average, and anion vacancies' 0.6 eV; formation energies were 0.5 eV off for Schottky and Frenkel pairs, nearly all in halides, and a like calculation of neutral oxygen vacancies was 0.8 eV off."}, "notes": ["Charges from +4 to −2 were calculated, in a supercell of 48 atoms whose images lie 10.8 Å apart. There, at one mean-value k-point, away from Γ, VASP relaxed 23 defect structures with PBEsol, and then, with r²SCAN+rVV10, the best at each charge that the defect held. A relaxation stops, often at its first step in the second functional, once it is predicted to gain under 4 meV more in the first or 8 meV in the second, and that gain is counted. One that runs out of steps may have up to 50 meV left. The size correction (after Kumagai and Oba) uses a static permittivity of 11.8 to 12.5 by axis.", "The remaining notes are on the crystal's structure and ground state.", "The gap in r²SCAN+rVV10 is typically 20 to 30% too narrow, by our tests."], "caution": "Some of these results are doubtful; see the notes after them.", "values": {"host_band_gap_eV": 1.48, "stable_charges": [2, 1, 0, -1, -2], "transition_levels": [{"charges": "+2/+1", "above_valence_band_eV": 0.14, "below_conduction_band_eV": 1.34}, {"charges": "+1/0", "above_valence_band_eV": 0.55, "below_conduction_band_eV": 0.93}, {"charges": "0/-1", "above_valence_band_eV": 0.88, "below_conduction_band_eV": 0.6}, {"charges": "-1/-2", "above_valence_band_eV": 1.33, "below_conduction_band_eV": 0.14}], "formation_energy_with_fermi_level_at_valence_band_top_eV": {"+4": 2.03, "+3": 1.71, "+2": 1.56, "+1": 1.7, "0": 2.25, "-1": 3.13, "-2": 4.47}, "formation_energy_with_fermi_level_in_mid_gap_eV": 2.25, "growth_for_these_energies": {"favours_the_defect": "most", "chemical_potentials_from_elements_at_0_K_eV": {"In": 0.0, "P": -0.7}, "in_equilibrium_with": ["elemental In"]}, "opposite_growth": {"chemical_potentials_from_elements_at_0_K_eV": {"In": -0.7, "P": 0.0}, "in_equilibrium_with": ["elemental P"], "adds_to_formation_energy_eV": 1.39}, "unpaired_electrons": {"+2": 0, "+1": 1, "0": 0, "-1": 1, "-2": 0}, "capture_of_a_carrier": {"charge_before": -1, "captures": "hole", "zero_phonon_line_eV": 0.88, "relaxation_energy_eV": 0.16, "mean_phonon_energy_meV": 23, "huang_rhys_factor": 7.0, "classical_barrier_to_nonradiative_capture_eV": 0.81, "emission_peak_if_radiative_eV": 0.72, "emission_width_at_300_K_eV": 0.22}}, "structure": {"cell": {"a": 4.155, "c": 6.82}, "sites": [["In", "2b", "1/3", "2/3", 0], ["P", "2b", "1/3", "2/3", 0.3745]], "relaxed_in": "r²SCAN+rVV10", "starting_structure": "a calculated one from the Open Quantum Materials Database"}, "ground_state": {"method": "r²SCAN+rVV10", "program": "our DFT code", "energy_above_hull_meV_per_atom": 0, "magnetic_order": "none"}, "notes_on_the_results": {"notes": ["Aligned by the mean electrostatic potential, HSE06's valence-band top lies 0.22 eV below r²SCAN+rVV10's, and its conduction-band bottom 0.12 eV above r²SCAN+rVV10's, whose gap is 1.13 eV with the supercell's settings. Unless it is said below, a deep level stays put while those edges move, so its depth changes by that edge's shift.", "At a charge of −2, it has 4 In at 2.65 Å, where P had 4 In at 2.55 Å. At a charge of −1, with one unpaired electron and 46% of the atoms' spin on two In, it has 4 In at 2.66 to 2.75 Å, where P had 4 In at 2.55 Å. At a charge of 0, it has 4 In at 2.68 to 2.84 Å, where P had 4 In at 2.55 Å. At a charge of +1, with one unpaired electron and 54% of the atoms' spin on three In, it has 4 In at 2.75 to 2.96 Å, where P had 4 In at 2.55 Å. At a charge of +2, it has 4 In at 2.75 to 3.00 Å, where P had 4 In at 2.55 Å.", "At a charge of +4 it or the atoms near it can rearrange, but the best such structure that was found misses being stable by 0.47 eV where it comes nearest: it has 4 P at 3.03 to 3.42 Å and 5 In at 3.09 to 3.69 Å, where P had 4 In at 2.55 Å (of which 1 In is now 4.42 Å away), and lies 1.5 Å off the site, and one In atom has moved 1.1 Å away from the defect's site.", "At a charge of −1 the defect can capture a hole from the valence-band top, which frees 0.88 eV. The atoms then move, by 3.0 amu^½ Å in mass-weighted distance, and give 0.16 eV to phonons, so the emission peaks at 0.72 eV. Of that relaxation, 0.04 eV is the correction for the cell's size, mostly for the ions' polarisation beyond it. The motion and its forces are only those within the cell. By the forces that set off that motion, the phonons' mean energy is 23 meV, and so the Huang–Rhys factor is 7.0. That makes the band 0.14 eV wide at half its height in the cold, and 0.22 eV at 300 K. The two states' parabolas cross 0.81 eV up, which is the classical barrier to capture without light. Any error in HSE06's gap passes into these energies. Stiff modes rule the phonons' mean energy, so the Huang–Rhys factor is a lower bound. In our tests in GaN, this method's emission peaks were 0.15 to 0.9 eV too low.", "That near the valence-band top, and at so high a charge, (+2/+1) may not lie in the gap at all, given the error of the correction for the cell's size. That near the conduction-band bottom, and at so high a charge, (−1/−2) may not lie in the gap at all, given the error of the correction for the cell's size.", "At a charge of +3, where it isn't stable, the last carriers may be the band's own, which only so small a cell holds near the defect. The size correction reaches 2.2 eV, so the energy at a charge of +4 is less sure. The level (+2/+1) lies inside r²SCAN's own valence band, and would leave the gap if it moved with that edge to HSE06's. Only the nearest neighbours are listed, so longer bonds may be left out.", "Another form of this crystal is 5 meV per atom lower, so this one may be unstable to a distortion that this supercell can't hold."]}, "run_times": {"this_property": ["Our DFT code, r²SCAN single point, 2 runs (4 atoms): 5 s (144 k-points) and 6 s (486 k-points) on 4 vCPUs (AMD EPYC).", "Our DFT code, r²SCAN single point with band energies, 3 runs (4 atoms): from 6 s (245 k-points, bands at 4 k-points) to 9 s (144 k-points, bands at 3 k-points) on 4 vCPUs, summing to 23 s.", "Our DFT code, HSE06 single point (4 atoms, 196 k-points): 13 s on 16 vCPUs (AMD EPYC).", "Our DFT code, r²SCAN DFPT Γ-point phonons, permittivity and Born charges with their ground state (4 atoms, 320 k-points, 847-point k-mesh for the density and further k-points of its own for the field's response): 73 s on 4 vCPUs (AMD EPYC).", "pydefect, finite-size charge corrections, 31 runs: 2 to 4 s each on 4 vCPUs (AMD EPYC), summing to 78 s.", "Its runs, timed or not, include those on the perfect crystal, and any on an element, but not those behind its hull of competing phases."]}}